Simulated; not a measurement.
{"formula": "MgZn7Se8", "space_group": "F-43m", "property": "a dopant's or impurity's charge states, levels and formation energy", "of": {"defect": "Bi on Se's site", "site": ["Se", "16e", 0.6251, 0.6251, 0.6251]}, "series": ["Guests on Se's site in MgZn7Se8 (F-43m)", "Bi on Se's site in different crystals"], "results": {"r²SCAN": {"method": {"name": "r²SCAN supercell at one k-point, searched from several starting structures in PBEsol, corrected for its size, and set against HSE06's band edges, with the energies of the states that are stable or nearly so from a larger supercell of 128 atoms", "program": "VASP 6.6.1 for the supercells and the alignment of the band edges, and our DFT code for the host's permittivities, gap in HSE06 and competing phases, with our own scripts for the search, the relaxations and the size correction", "known_error": "As it's run here, 23 levels of single acceptors were 0.20 eV from measured ones on average, or 48% of their mean depth, and mostly too deep. It gave no value for 1 more, which may be the harder ones. The tests of the method as it's run here weren't blind: the calculation, and our rules for which values count, were refined after results on those cases had been seen, though nothing was fitted to them. With earlier builds and no larger supercell, a blind test missed our pass mark on 15 acceptors, whose depths were 0.20 eV from measured ones on average (75% of the mean depth), and mostly too large. Formation energies were checked only for 8 interstitial 3d metals in Si, and were 0.43 eV (16%) from measured ones on average, and mostly too low.", "formation_energies": "They are VASP's, all shifted by under 0.01 eV, which is our DFT code's difference from it on single points at a charge of 0, each with its own elements. That is because VASP's PAW files here are lighter."}, "values": {"host_band_gap_in_HSE06_eV": 2.5, "stable_charges": [2, 1, 0, -1], "transition_levels": [{"charges": "+2/+1", "above_valence_band_eV": 0.26, "below_conduction_band_eV": 2.24}, {"charges": "+1/0", "above_valence_band_eV": 0.8, "below_conduction_band_eV": 1.69}, {"charges": "0/-1", "above_valence_band_eV": 1.36, "below_conduction_band_eV": 1.14}], "formation_energy_with_fermi_level_at_valence_band_top_eV": {"+3": 0.84, "+2": 0.47, "+1": 0.73, "0": 1.53, "-1": 2.89}, "formation_energy_with_fermi_level_in_mid_gap_eV": 1.53, "growth_for_these_energies": {"favours_the_defect": "most", "chemical_potentials_from_elements_at_0_K_eV": {"Bi": 0.0, "Se": -1.7}, "in_equilibrium_with": ["the phases into which the crystal would decompose, in its place", "elemental Bi", "elemental Zn", "solid ZnSe from the Materials Project"]}, "unpaired_electrons": {"+2": null, "+1": 2, "0": 1, "-1": 0}}, "bader_charges": {"method": "Bader's partition of r²SCAN's density in our DFT code, on VASP's structures and spins, in units of e. They are usually much smaller than formal charges.", "by_the_cell's_charge": {"+2": {"guest": 0.14, "atom_that_it_replaces": -0.84, "nearest_neighbours": [{"element": "Zn", "count": 4, "mean_charge": 0.74, "in_the_perfect_crystal": 0.84}]}, "+1": {"guest": -0.12, "atom_that_it_replaces": -0.84, "nearest_neighbours": [{"element": "Zn", "count": 4, "mean_charge": 0.71, "in_the_perfect_crystal": 0.84}]}, "0": {"guest": -0.34, "atom_that_it_replaces": -0.84, "nearest_neighbours": [{"element": "Zn", "count": 4, "mean_charge": 0.69, "in_the_perfect_crystal": 0.84}]}, "−1": {"guest": -0.53, "atom_that_it_replaces": -0.84, "nearest_neighbours": [{"element": "Zn", "count": 4, "mean_charge": 0.65, "in_the_perfect_crystal": 0.84}]}}}, "second_code": {"method": "Our DFT code repeated the stable states in r²SCAN as single points on VASP's structures and spins, with its own PAW files and its own energies of the elements. It then searched each for a lower electronic state, with the spin free and the atoms held. The structures, the band edges, any change in a larger supercell and any hydrogen-like estimate are taken from the first calculation, so those aren't checked.", "levels_above_valence_band": {"(+2/+1)": {"VASP_eV": 0.26, "dft_eV": 0.25, "difference_as_percent_of_the_gap": -0.2}, "(+1/0)": {"VASP_eV": 0.8, "dft_eV": 0.81, "difference_as_percent_of_the_gap": 0.1}, "(0/−1)": {"VASP_eV": 1.36, "dft_eV": 1.34, "difference_as_percent_of_the_gap": -0.7}}, "formation_energy_from_the_elements_in_mid_gap": {"VASP_eV": 3.24, "dft_eV": 3.24, "difference_as_percent": 0.0}, "search_by_charge": {"+2": "It found no state more than 0.05 eV lower.", "+1": "It found no state more than 0.05 eV lower.", "0": "It found no state more than 0.05 eV lower.", "−1": "It found no state more than 0.05 eV lower."}}, "g0w0": {"method": "Our DFT code ran G₀W₀ from r²SCAN, without spin–orbit coupling, on the host's own cell, with a k-mesh of 2×2×2, and on the defect's closed shells, with the supercell's 64 sites and one k-point. A closed shell's quasiparticle gives the level with the atoms held, and our own code corrects that for the cell's size, taking its charge as a point. VASP's energy of the relaxation that follows is added where an electron leaves, and subtracted where one arrives. A level that takes several electrons at once is the mean of its steps. These levels weren't converged in the cell's size or checked against measurements, and a d or f level can depend strongly on the functional from which G₀W₀ starts.", "host's_gap_eV": 2.88, "levels": {"(0/−1)": {"r²SCAN's_level_as_percent_of_HSE06's_gap": 54, "G₀W₀'s_level_above_its_valence_band_eV": 1.49, "as_percent_of_its_gap": 52, "steps": [{"from_charge": -1, "to_charge": 0, "G₀W₀'s_level_with_the_atoms_held_eV": 1.15, "r²SCAN's_relaxation_energy_eV": 0.34, "change_in_a_larger_supercell_eV": 0.01}]}}}}, "HSE06": {"method": {"name": "HSE06 supercell at one k-point, with the atoms relaxed from where r²SCAN left them after a search in PBEsol, and corrected for its size, with r²SCAN's changes of energy in a larger supercell of 128 atoms", "program": "Our DFT code, after the semilocal runs in VASP 6.6.1, with our own scripts for the search, the relaxations and the size correction", "known_error": "As it's run here, 22 levels of single acceptors were 0.12 eV from measured ones on average, or 29% of their mean depth. It gave no value for 2 more, which may be the harder ones. The tests of the method as it's run here weren't blind: the calculation, and our rules for which values count, were refined after results on those cases had been seen, though nothing was fitted to them."}, "values": {"host_band_gap_eV": 2.5, "stable_charges": [2, 1, 0, -1], "transition_levels": [{"charges": "+2/+1", "above_valence_band_eV": 0.22, "below_conduction_band_eV": 2.28}, {"charges": "+1/0", "above_valence_band_eV": 0.74, "below_conduction_band_eV": 1.75}, {"charges": "0/-1", "above_valence_band_eV": 1.3, "below_conduction_band_eV": 1.19}]}}, "DD-RSH-CAM": {"method": {"name": "DD-RSH-CAM supercell at one k-point, with the atoms relaxed from where r²SCAN left them after a search in PBEsol, and corrected for its size, with r²SCAN's changes of energy in a larger supercell of 128 atoms", "program": "Our DFT code, after the semilocal runs in VASP 6.6.1, with our own scripts for the search, the relaxations and the size correction", "known_error": "As it's run here, 20 levels of single acceptors were 0.53 eV from measured ones on average, or 122% of their mean depth, and mostly too deep. We count that as a miss. It gave no value for 4 more, which may be the harder ones. The tests of the method as it's run here weren't blind: the calculation, and our rules for which values count, were refined after results on those cases had been seen, though nothing was fitted to them."}, "values": {"host_band_gap_eV": 3.2, "stable_charges": [3, 2, 1, 0, -1], "transition_levels": [{"charges": "+3/+2", "above_valence_band_eV": 0.21, "below_conduction_band_eV": 2.99}, {"charges": "+2/+1", "above_valence_band_eV": 0.55, "below_conduction_band_eV": 2.65}, {"charges": "+1/0", "above_valence_band_eV": 1.08, "below_conduction_band_eV": 2.12}, {"charges": "0/-1", "above_valence_band_eV": 1.67, "below_conduction_band_eV": 1.53}], "capture_of_a_carrier": {"charge_before": -1, "captures": "hole", "zero_phonon_line_eV": 1.67, "relaxation_energy_eV": 0.39, "mean_phonon_energy_meV": 23, "huang_rhys_factor": 16.8, "classical_barrier_to_nonradiative_capture_eV": 1.06, "emission_peak_if_radiative_eV": 1.28, "emission_width_at_300_K_eV": 0.34}}}}, "formation_energy_from_the_elements_in_mid_gap": {"about": "The guest comes from its element at 0 K, and any atom that it replaces returns to its own, so no compound limits their chemical potentials. The Fermi level is in the middle of HSE06's gap, and each method has its own lowest charge there. The elements have r²SCAN's structures and magnetic orders in each method, but for weak moments and moves worth under 0.05 eV, and any change that r²SCAN found in a larger supercell is added in each. Unless it's noted otherwise, the r²SCAN and rev-vdW-DF2 values are VASP's, shifted by our DFT code's difference from it on single points in r²SCAN. The HSE06 value comes from the same code and supercells as its levels, with no dispersion forces. The rev-vdW-DF2 value comes from single points in VASP on r²SCAN's structures and spins, at each charge within 0.5 eV of the lowest in r²SCAN. HSE06's and rev-vdW-DF2's formation energies haven't been checked against measurements.", "r²SCAN": {"program": "VASP, shifted towards our DFT code", "charge": 0, "energy_eV": 3.24}, "HSE06": {"program": "our DFT code", "charge": 0, "energy_eV": 3.41, "by_charge_with_fermi_level_at_valence_band_top_eV": {"+2": 2.44, "+1": 2.66, "0": 3.41, "−1": 4.71}}, "rev-vdW-DF2": {"program": "VASP, shifted towards our DFT code", "charge": 0, "energy_eV": 3.1}, "agreement": {"on_the_sign": "they agree", "spread_eV": 0.31, "spread_as_percent_of_the_mean_size": 10}}, "explaining_quantities": {"about": "These are for the first supercell, and the charges that came out stable, except those whose energy is only an estimate. Each functional relaxes from the last one's structure, and stops once it's predicted to gain under 8 meV more (16 in r²SCAN, after its first step), so distances may be a few hundredths of an Å off its own minimum, or still the last one's. One k-point can split bonds that should be equal, by as much as 6% for a soft centre in a narrow gap, and so a splitting of that size doesn't show a real distortion. A guest's move off its site may be false too. Orbitals are Kohn–Sham ones at the supercell's one k-point, which misses the band edges, and count from that functional's own valence-band top with no correction for the cell's charge, so they aren't transition levels. The nearest atoms needn't all be bonded.", "host_band_edges_on_r²SCAN's_structure_with_the_mean_potentials_aligned": {"r²SCAN": {"valence_band_top_eV": 0.0, "conduction_band_bottom_eV": 1.95}, "HSE06": {"valence_band_top_eV": -0.34, "conduction_band_bottom_eV": 2.16}}, "host_static_permittivity_in_r²SCAN_principal_values": [9.2, 9.2, 9.2], "r²SCAN": {"moments_and_shares": "within VASP's atomic spheres", "nearest_atoms_of_the_replaced_atom_Å": {"Zn": [2.47, 2.47, 2.47, 2.47]}, "by_charge": {"+2": {"is_settled": false, "nearest_atoms_Å": {"Zn": [2.9, 2.92, 2.92, 2.97]}, "guest_off_its_site_Å": 0.03, "largest_move_of_a_host_atom_Å": 0.47, "the_cell's_moment_μB": 3, "moment_on_the_guest_μB": 1.3, "highest_filled_orbital": {"eV": -0.06, "percent_on_the_guest": 20}, "lowest_empty_orbital": {"eV": 0.67, "percent_on_the_guest": 57}}, "+1": {"nearest_atoms_Å": {"Zn": [2.63, 2.81, 2.81, 2.81]}, "guest_off_its_site_Å": 0.05, "largest_move_of_a_host_atom_Å": 0.32, "the_cell's_moment_μB": 2, "moment_on_the_guest_μB": 0.8, "highest_filled_orbital": {"eV": 0.14, "percent_on_the_guest": 47}, "lowest_empty_orbital": {"eV": 0.86, "percent_on_the_guest": 48}}, "0": {"nearest_atoms_Å": {"Zn": [2.61, 2.63, 2.63, 2.8]}, "guest_off_its_site_Å": 0.06, "largest_move_of_a_host_atom_Å": 0.28, "the_cell's_moment_μB": 1, "moment_on_the_guest_μB": 0.39, "highest_filled_orbital": {"eV": 0.56, "percent_on_the_guest": 40}, "lowest_empty_orbital": {"eV": 1.04, "percent_on_the_guest": 47}}, "-1": {"nearest_atoms_Å": {"Zn": [2.56, 2.56, 2.56, 2.57]}, "guest_off_its_site_Å": 0.01, "largest_move_of_a_host_atom_Å": 0.11, "the_cell's_moment_μB": 0, "highest_filled_orbital": {"eV": 0.73, "percent_on_the_guest": 40}, "lowest_empty_orbital": {"eV": 2.91, "percent_on_the_guest": 2}}}}, "HSE06": {"moments_and_shares": "Hirshfeld's and Voronoi's, in our DFT code", "nearest_atoms_of_the_replaced_atom_Å": {"Zn": [2.47, 2.47, 2.47, 2.47]}, "by_charge": {"+2": {"nearest_atoms_Å": {"Zn": [2.95, 2.96, 2.96, 3.0]}, "guest_off_its_site_Å": 0.02, "largest_move_of_a_host_atom_Å": 0.51, "the_cell's_moment_μB": 3, "moment_on_the_guest_μB": 1.66, "highest_filled_orbital": {"eV": -0.06, "percent_on_the_guest": 20}, "lowest_empty_orbital": {"eV": 1.21, "percent_on_the_guest": 48}}, "+1": {"nearest_atoms_Å": {"Zn": [2.64, 2.84, 2.84, 2.85]}, "guest_off_its_site_Å": 0.07, "largest_move_of_a_host_atom_Å": 0.36, "the_cell's_moment_μB": 2, "moment_on_the_guest_μB": 0.99, "highest_filled_orbital": {"eV": 0.24, "percent_on_the_guest": 38}, "lowest_empty_orbital": {"eV": 1.4, "percent_on_the_guest": 42}}, "0": {"nearest_atoms_Å": {"Zn": [2.61, 2.62, 2.63, 2.83]}, "guest_off_its_site_Å": 0.08, "largest_move_of_a_host_atom_Å": 0.28, "the_cell's_moment_μB": 1, "moment_on_the_guest_μB": 0.47, "highest_filled_orbital": {"eV": 0.62, "percent_on_the_guest": 32}, "lowest_empty_orbital": {"eV": 1.59, "percent_on_the_guest": 39}}, "-1": {"nearest_atoms_Å": {"Zn": [2.58, 2.58, 2.58, 2.58]}, "guest_off_its_site_Å": 0.01, "largest_move_of_a_host_atom_Å": 0.11, "the_cell's_moment_μB": 0, "highest_filled_orbital": {"eV": 0.86, "percent_on_the_guest": 32}, "lowest_empty_orbital": {"eV": 3.47, "percent_on_the_guest": 1}}}}, "DD-RSH-CAM": {"moments_and_shares": "Hirshfeld's and Voronoi's, in our DFT code", "nearest_atoms_of_the_replaced_atom_Å": {"Zn": [2.47, 2.47, 2.47, 2.47]}, "by_charge": {"+3": {"nearest_atoms_Å": {"Zn": [2.8, 3.01, 3.05], "Se": [2.8, 2.84]}, "guest_off_its_site_Å": 1.12, "largest_move_of_a_host_atom_Å": 0.88, "the_cell's_moment_μB": 0, "highest_filled_orbital": {"eV": 0.29, "percent_on_the_guest": 43}, "lowest_empty_orbital": {"eV": 2.39, "percent_on_the_guest": 39}}, "+2": {"nearest_atoms_Å": {"Zn": [2.98, 2.98, 2.98, 3.01]}, "guest_off_its_site_Å": 0.02, "largest_move_of_a_host_atom_Å": 0.53, "the_cell's_moment_μB": 3, "moment_on_the_guest_μB": 1.72, "highest_filled_orbital": {"eV": -0.04, "percent_on_the_guest": 24}, "lowest_empty_orbital": {"eV": 1.72, "percent_on_the_guest": 49}}, "+1": {"nearest_atoms_Å": {"Zn": [2.67, 2.86, 2.86, 2.87]}, "guest_off_its_site_Å": 0.08, "largest_move_of_a_host_atom_Å": 0.38, "the_cell's_moment_μB": 2, "moment_on_the_guest_μB": 1.05, "highest_filled_orbital": {"eV": 0.41, "percent_on_the_guest": 41}, "lowest_empty_orbital": {"eV": 1.95, "percent_on_the_guest": 44}}, "0": {"nearest_atoms_Å": {"Zn": [2.62, 2.64, 2.64, 2.84]}, "guest_off_its_site_Å": 0.1, "largest_move_of_a_host_atom_Å": 0.28, "the_cell's_moment_μB": 1, "moment_on_the_guest_μB": 0.5, "highest_filled_orbital": {"eV": 0.76, "percent_on_the_guest": 35}, "lowest_empty_orbital": {"eV": 2.14, "percent_on_the_guest": 41}}, "-1": {"nearest_atoms_Å": {"Zn": [2.57, 2.58, 2.58, 2.58]}, "guest_off_its_site_Å": 0.01, "largest_move_of_a_host_atom_Å": 0.11, "the_cell's_moment_μB": 0, "highest_filled_orbital": {"eV": 0.99, "percent_on_the_guest": 34}, "lowest_empty_orbital": {"eV": 4.16, "percent_on_the_guest": 1}}}}}, "structure": {"host": {"relaxed_in": "r²SCAN", "relaxed_by": "our DFT code", "cell": {"a": 11.404}, "sites": [["Mg", "4a", 0, 0, 0], ["Zn", "4b", 0.5, 0.5, 0.5], ["Zn", "24g", 0.0001, 0.25, 0.25], ["Se", "16e", 0.128, 0.128, 0.128], ["Se", "16e", 0.6251, 0.6251, 0.6251]], "starting_structure": "an ordered model of a disordered alloy, made by putting other elements into a structure from the Materials Project or the Crystallography Open Database and relaxing it with the learned potential PET-OMat"}, "defect_in_r²SCAN": {"supercell_vectors_Å": [[0.0, 11.404, 0.0], [-11.404, 0.0, 0.0], [0.0, 0.0, 11.404]], "the_16_nearest_atoms_from_the_guest_by_charge_Å": {"+2, not settled": [["Zn", -1.67, -1.67, -1.7], ["Zn", 1.71, -1.67, 1.67], ["Zn", -1.67, 1.71, 1.67], ["Zn", 1.72, 1.72, -1.71], ["Se", 0.03, -2.9, 2.83], ["Se", -2.9, 0.03, 2.83], ["Se", -2.87, -2.87, 0.0], ["Se", -2.86, 0.04, -2.9], ["Se", 0.04, -2.86, -2.91], ["Se", 0.05, 2.91, 2.87], ["Se", 2.91, 0.05, 2.87], ["Se", 2.88, -2.9, -0.02], ["Se", -2.9, 2.88, -0.02], ["Se", 0.03, 2.86, -2.94], ["Se", 2.86, 0.03, -2.94], ["Se", 2.9, 2.9, 0.01]], "+1": [["Zn", 1.51, 1.52, -1.53], ["Zn", 1.52, -1.67, 1.67], ["Zn", -1.67, 1.52, 1.67], ["Zn", -1.67, -1.67, -1.53], ["Se", 2.84, -0.02, 2.89], ["Se", -0.02, 2.84, 2.89], ["Se", -0.02, -2.89, -2.84], ["Se", -2.89, -0.02, -2.84], ["Se", 2.8, -2.94, 0.05], ["Se", -2.94, 2.8, 0.05], ["Se", 2.87, 2.87, 0.01], ["Se", 2.84, 0.01, -2.92], ["Se", 0.01, 2.84, -2.92], ["Se", -2.94, -2.94, 0.06], ["Se", -2.99, -0.03, 2.91], ["Se", -0.04, -2.99, 2.91]], "0": [["Zn", 1.48, 1.48, -1.56], ["Zn", -1.65, 1.46, 1.44], ["Zn", 1.46, -1.65, 1.44], ["Zn", -1.64, -1.65, -1.56], ["Se", -0.07, 2.82, 2.83], ["Se", 2.82, -0.07, 2.83], ["Se", 2.86, 2.86, -0.04], ["Se", 0.01, 2.83, -2.97], ["Se", 2.83, 0.0, -2.97], ["Se", -2.91, -0.02, -2.89], ["Se", -0.02, -2.91, -2.9], ["Se", -2.99, -0.01, 2.84], ["Se", -0.01, -3.0, 2.84], ["Se", -3.01, 2.85, -0.02], ["Se", 2.85, -3.01, -0.02], ["Se", -2.94, -2.94, 0.01]], "-1": [["Zn", 1.47, 1.47, -1.49], ["Zn", -1.47, -1.47, -1.5], ["Zn", -1.5, 1.49, 1.46], ["Zn", 1.49, -1.5, 1.45], ["Se", 2.89, -0.01, 2.89], ["Se", 0.05, -2.94, 2.84], ["Se", -2.9, -2.89, -0.03], ["Se", -0.02, 2.9, 2.89], ["Se", -2.94, 0.05, 2.84], ["Se", 2.89, 2.9, -0.03], ["Se", 2.85, 0.05, -2.96], ["Se", -0.01, -2.9, -2.91], ["Se", 0.04, 2.86, -2.96], ["Se", 2.87, -2.95, 0.01], ["Se", -2.95, 2.87, 0.02], ["Se", -2.91, 0.0, -2.91]]}}}, "notes": {"on all the methods": ["Charges from +3 to −1 were calculated, in a supercell of 64 atoms whose images lie 11.4 Å apart. There, at one mean-value k-point, away from Γ, VASP relaxed 95 defect structures with PBEsol, and then, with r²SCAN, the best at each charge that the defect held. A relaxation stops, often at its first step in the second functional, once it is predicted to gain under 4 meV more in the first or 8 meV in the second (16 after its first step), and that gain is counted. One that runs out of steps may have up to 50 meV left. The size correction (after Kumagai and Oba) uses a static permittivity of 9.2. Of the structures in PBEsol, 28 began from random distortions on the reported site, at charges of +3, +2, +1, 0 and −1. Where PBEsol left other forms near the best there, the lowest few were relaxed in r²SCAN too. Last, four in PBEsol began from the best structure of a nearby charge. That stage found no clearly lower state that is counted. Each of two sites of Se had its own search through the charges. The numbers here are for the site Se2, on which the defect costs least in r²SCAN, to within 0.05 eV, at a charge of 0.", "The levels on the other site are only for information, and are from r²SCAN's energies in the first supercell, counted from HSE06's valence-band top. On Se1 it costs 0.34 eV more in mid-gap, and has (+5/+4) at 0.09 eV; (+4/+2) at 0.25 eV; (+2/+1) at 0.38 eV; (+1/0) at 0.83 eV; (0/−1) at 1.55 eV.", "Only the nearest neighbours are listed, so longer bonds may be left out.", "An element's sites are numbered in the order in which the structure lists them.", "Every value leaves out spin–orbit coupling, which in r²SCAN narrows the host's gap by 0.12 eV (6%).", "The host was relaxed with its symmetry kept. On a coarser k-mesh that both codes took, VASP's gap with the supercell's PAW files differs from our DFT code's in HSE06 by −0.019 eV (−0.7%), and in DD-RSH-CAM by −0.023 eV (−0.7%).", "DD-RSH-CAM's share of exact exchange comes from the electronic permittivity in r²SCAN, and wasn't made self-consistent. Fitted to the screening in the random-phase approximation on r²SCAN's bands, its inverse range is 1.22 Å⁻¹.", "The search can still miss a lower structure. In 91 settled defects of a random sample, twelve further random starting structures at each charge that they held lowered the least energy at some Fermi level by over 0.1 eV in 11, in r²SCAN's first supercell. The median of those falls was 0.4 eV (17% of the gap), and the largest 1.9 eV. Counting unstable charges too, 27 of 424 states fell by over 0.1 eV. This record's values include no such further random structures.", "To scale any error here, 0.1 eV is 4% of this crystal's gap in HSE06. The tests and other runs of ours that the methods' notes cite mostly used earlier builds of the programs."], "on r²SCAN": ["Aligned by the mean electrostatic potential, HSE06's valence-band top lies 0.34 eV below r²SCAN's, and its conduction-band bottom 0.20 eV above r²SCAN's, whose gap is 1.95 eV with the supercell's settings. Unless it is said below, a deep level stays put while those edges move, so its depth changes by that edge's shift.", "With r²SCAN, VASP also relaxed the states that are stable or nearly so in a larger supercell, of 128 atoms whose images lie 16.1 Å apart, and corrected them likewise. That changed their energies by +0.34 eV at +3, +0.08 eV at +2, +0.09 eV at +1, +0.04 eV at 0, +0.08 eV at 0 with the hole trapped and +0.05 eV at −1. The results include those changes, while the structures and the relaxation that follows a capture are the first cell's. Any other charge takes the change of the nearest one that was repeated without a trapped carrier. Counting from the valence-band top, the first cell alone gave (+2/+1) at 0.24 eV; (+1/0) unsettled at 0.83 eV; (0/−1) at 1.37 eV.", "At a charge of −1, it has 4 Zn at 2.56 Å, where Se had 4 Zn at 2.47 Å. At a charge of 0, with one unpaired electron and 53% of the atoms' spin on one Bi, it has 4 Zn at 2.61 to 2.80 Å, where Se had 4 Zn at 2.47 Å. At a charge of +1, with two unpaired electrons and 54% of the atoms' spin on one Bi, it has 4 Zn at 2.63 to 2.81 Å, where Se had 4 Zn at 2.47 Å. At a charge of +2, with three unpaired electrons and 60% of the atoms' spin on one Bi, it has 4 Zn at 2.90 to 2.97 Å, where Se had 4 Zn at 2.47 Å.", "At a charge of +3 it or the atoms near it can rearrange, but the best such structure that was found misses being stable by 0.36 eV where it comes nearest: it has 3 Zn at 2.75 to 2.99 Å and 2 Se at 2.86 to 2.91 Å, where Se had 4 Zn at 2.47 Å (of which 1 Zn is now 4.13 Å away), and lies 1.1 Å off the site, and 3 Zn atoms have moved 0.6 to 0.8 Å away from the defect's site.", "These energies put the crystal 8 meV per atom above its competing phases of other formulas, which is within the functional's error, so it is taken as level with them, which narrows the chemical potentials' range or fixes them.", "Of that relaxation, 0.08 eV is the correction for the cell's size, mostly for the ions' polarisation beyond it. The motion and its forces are only those within the cell. By the forces that set off that motion, the phonons' mean energy is 22 meV, and so the Huang–Rhys factor is 16. That makes the band 0.20 eV wide at half its height in the cold, and 0.32 eV at 300 K. The two states' parabolas cross 0.77 eV up, which is the classical barrier to capture without light. Any error in HSE06's gap passes into these energies. Stiff modes rule the phonons' mean energy, so the Huang–Rhys factor is a lower bound. In our tests of an earlier version of this method in GaN, emission peaks were 0.15 to 0.9 eV too low, or 4 to 26% of its gap.", "The spin isn't settled, since in the first supercell, with one unpaired electron the charge of +2 lies only about 0.11 eV higher than with three. Spin–orbit coupling is left out, and could move a level in the 6p shell of Bi by half an eV or more, though hardly one in its 6s shell. That near the valence-band top, and at so high a charge, (+2/+1) may not lie in the gap at all, given the error of the correction for the cell's size.", "The size correction reaches 1.5 eV in the first supercell, so the energy at a charge of +3 is less sure. The level (+2/+1) lies inside r²SCAN's own valence band, and would leave the gap if it moved with that edge to HSE06's. HSE06 often makes so wide a gap too narrow, by a few tenths of an eV or, in the widest, by over 2 eV, so levels may lie further from one edge or both than is given, and one just inside the true gap may be missed. The edges' error also passes into the formation energies of charged states, and of those with a shallow or localised carrier.", "The chemical potentials rest on energies at 0 K in r²SCAN, by our DFT code, of the elements, the host and any competing phases, each relaxed within its symmetry and searched for lower magnetic states in small cells. Those phases were picked from lists of known and predicted crystals by earlier calculations and learned potentials' estimates, so one may have been missed. Unmeasured cells that seem to be only the host with a little of the guest weren't counted."], "on HSE06": ["Our DFT code then relaxed the perfect cell and eight of the defect's structures in HSE06, on the same lattice. The perfect cell's atoms hardly moved. The valence-band top and the gap of 2.50 eV are HSE06's by our DFT code for the crystal's own cell, whose atoms were relaxed likewise, but on a k-mesh and with its symmetry kept. That hardly changed the gap.", "At each structure's end our DFT code searched for a lower electronic state, with the net spin free. The atoms were held in that search, so it can miss a state that is lower only once they have moved. For the states that count it found none more than 0.03 eV lower.", "With r²SCAN, VASP also relaxed the states that are stable or nearly so in a larger supercell, of 128 atoms whose images lie 16.1 Å apart, and corrected them likewise. That changed their energies by +0.34 eV at +3, +0.08 eV at +2, +0.09 eV at +1, +0.04 eV at 0 and +0.05 eV at −1. HSE06 wasn't run in that cell, and its energies at those charges are given the same changes. Any other charge takes the change of the nearest one that was repeated without a trapped carrier. Where its own hole is spread and not trapped, that state takes the change of the one without it.", "As the Fermi level rises through the gap, the defect's charge goes from +2 to +1, then 0, then −1. (+2/+1) lies 0.22 eV above the valence-band top and 2.28 eV below the conduction-band bottom. (+1/0) lies 0.74 eV above the valence-band top and 1.75 eV below the conduction-band bottom. (0/−1) lies 1.30 eV above the valence-band top and 1.19 eV below the conduction-band bottom.", "At a charge of −1, it has 4 Zn at 2.58 Å, where Se had 4 Zn at 2.47 Å. At a charge of 0, with one unpaired electron and 47% of the atoms' spin on one Bi, it has 4 Zn at 2.61 to 2.83 Å, where Se had 4 Zn at 2.47 Å. At a charge of +1, with two unpaired electrons and 50% of the atoms' spin on one Bi, it has 4 Zn at 2.64 to 2.85 Å, where Se had 4 Zn at 2.47 Å. At a charge of +2, with three unpaired electrons and 55% of the atoms' spin on one Bi, it has 4 Zn at 2.95 to 3.00 Å, where Se had 4 Zn at 2.47 Å.", "At a charge of +3 it can rearrange, but the best such structure that was found misses being stable by 0.09 eV where it comes nearest: it has 3 Zn at 2.77 to 3.03 Å and 2 Se at 2.81 to 2.85 Å, where Se had 4 Zn at 2.47 Å (of which 1 Zn is now 4.15 Å away), and lies 1.1 Å off the site, and 2 Zn atoms have moved 0.8 Å away from the defect's site.", "The defect's own relaxation in HSE06 gained 0.04 eV at +3, 0.02 eV at +2, 0.01 eV at +1, 0.01 eV at 0 and 0.01 eV at −1.", "At a charge of −1 the defect can capture a hole from the valence-band top, which frees 1.30 eV. The atoms then move, by 3.0 amu^½ Å in mass-weighted distance, and give 0.33 eV to phonons, so the emission peaks at 0.97 eV. Of that relaxation, 0.08 eV is the correction for the cell's size, mostly for the ions' polarisation beyond it. The motion and its forces are only those within the cell. By the forces that set off that motion, the phonons' mean energy is 22 meV, and so the Huang–Rhys factor is 15. That makes the band 0.20 eV wide at half its height in the cold, and 0.32 eV at 300 K. The two states' parabolas cross 0.71 eV up, which is the classical barrier to capture without light. Any error in HSE06's gap passes into these energies. Stiff modes rule the phonons' mean energy, so the Huang–Rhys factor is a lower bound. This hybrid's light, as it's calculated here, wasn't checked against measurement.", "Spin–orbit coupling is left out, and could move a level in the 6p shell of Bi by half an eV or more, though hardly one in its 6s shell. That near the valence-band top, and at so high a charge, (+2/+1) may not lie in the gap at all, given the error of the correction for the cell's size.", "HSE06 often makes so wide a gap too narrow, by a few tenths of an eV or, in the widest, by over 2 eV, so levels may lie further from one edge or both than is given, and one just inside the true gap may be missed."], "on DD-RSH-CAM": ["Our DFT code then relaxed the perfect cell and eight of the defect's structures in DD-RSH-CAM, on the same lattice. The perfect cell's atoms moved by up to 0.01 Å, which gained 0.02 eV, and the defect's structures were given the same moves beforehand. The valence-band top and the gap of 3.20 eV are DD-RSH-CAM's by our DFT code for the crystal's own cell, whose atoms were relaxed likewise, but on a k-mesh and with its symmetry kept. That hardly changed the gap. DD-RSH-CAM's share of exact exchange falls from 100% at short range to 16% at long range, which is the inverse of the crystal's electronic permittivity, and is half way between at 0.4 Å.", "At each structure's end our DFT code searched for a lower electronic state, with the net spin free. The atoms were held in that search, so it can miss a state that is lower only once they have moved. For the states that count it found none more than 0.03 eV lower.", "With r²SCAN, VASP also relaxed the states that are stable or nearly so in a larger supercell, of 128 atoms whose images lie 16.1 Å apart, and corrected them likewise. That changed their energies by +0.34 eV at +3, +0.08 eV at +2, +0.09 eV at +1, +0.04 eV at 0 and +0.05 eV at −1. DD-RSH-CAM wasn't run in that cell, and its energies at those charges are given the same changes. Any other charge takes the change of the nearest one that was repeated without a trapped carrier. Where its own hole is spread and not trapped, that state takes the change of the one without it.", "As the Fermi level rises through the gap, the defect's charge goes from +3 to +2, then +1, then 0, then −1. (+3/+2) lies 0.21 eV above the valence-band top and 2.99 eV below the conduction-band bottom. (+2/+1) lies 0.55 eV above the valence-band top and 2.65 eV below the conduction-band bottom. (+1/0) lies 1.08 eV above the valence-band top and 2.12 eV below the conduction-band bottom. (0/−1) lies 1.67 eV above the valence-band top and 1.53 eV below the conduction-band bottom.", "That puts (+2/+1) 2.24 eV, (+1/0) 1.69 eV and (0/−1) 1.14 eV below HSE06's conduction-band bottom.", "At a charge of −1, it has 4 Zn at 2.58 Å, where Se had 4 Zn at 2.47 Å. At a charge of 0, with one unpaired electron and 49% of the atoms' spin on one Bi, it has 4 Zn at 2.62 to 2.84 Å, where Se had 4 Zn at 2.47 Å. At a charge of +1, with two unpaired electrons and 53% of the atoms' spin on one Bi, it has 4 Zn at 2.67 to 2.87 Å, where Se had 4 Zn at 2.47 Å. At a charge of +2, with three unpaired electrons and 57% of the atoms' spin on one Bi, it has 4 Zn at 2.98 to 3.01 Å, where Se had 4 Zn at 2.47 Å. At a charge of +3, it has 3 Zn at 2.80 to 3.05 Å and 2 Se at 2.80 to 2.84 Å, where Se had 4 Zn at 2.47 Å (of which 1 Zn is now 4.13 Å away), and lies 1.1 Å off the site, and 2 Zn atoms have moved 0.8 to 0.9 Å away from the defect's site.", "The defect's own relaxation in DD-RSH-CAM gained 0.06 eV at +3, 0.03 eV at +2, 0.02 eV at +1, 0.01 eV at 0 and 0.01 eV at −1.", "At a charge of −1 the defect can capture a hole from the valence-band top, which frees 1.67 eV. The atoms then move, by 3.3 amu^½ Å in mass-weighted distance, and give 0.39 eV to phonons, so the emission peaks at 1.28 eV. Of that relaxation, 0.09 eV is the correction for the cell's size, mostly for the ions' polarisation beyond it. The motion and its forces are only those within the cell. By the forces that set off that motion, the phonons' mean energy is 23 meV, and so the Huang–Rhys factor is 17. That makes the band 0.22 eV wide at half its height in the cold, and 0.34 eV at 300 K. The two states' parabolas cross 1.1 eV up, which is the classical barrier to capture without light. Any error in DD-RSH-CAM's gap passes into these energies. Stiff modes rule the phonons' mean energy, so the Huang–Rhys factor is a lower bound. This hybrid's light, as it's calculated here, wasn't checked against measurement.", "Spin–orbit coupling is left out, and could move a level in the 6p shell of Bi by half an eV or more, though hardly one in its 6s shell. That near the valence-band top, and at so high a charge, (+3/+2) may not lie in the gap at all, given the error of the correction for the cell's size."]}, "run_times": ["HSE06 single point, with a search for lower states, in our DFT code, 2 runs (64 atoms): 235 to 462 s each on 8 vCPUs (AMD EPYC).", "HSE06 relaxation, with a search for lower states, in our DFT code, 9 runs (64 atoms): 91 to 1,351 s each on 8 vCPUs (AMD EPYC, Intel Xeon).", "HSE06 band edges of the host in our DFT code (16 atoms): 20 s on 16 vCPUs (AMD EPYC).", "HSE06 relaxation of the host's own cell in our DFT code (16 atoms): 105 s on 8 vCPUs (Intel Xeon).", "HSE06 band edges of the host in our DFT code (16 atoms): 64 s on 8 vCPUs (AMD EPYC).", "DD-RSH-CAM single point, with a search for lower states, in our DFT code, 2 runs (64 atoms): 280 to 737 s each on 8 vCPUs (AMD EPYC).", "DD-RSH-CAM relaxation, with a search for lower states, in our DFT code, 9 runs (64 atoms): 210 to 4,394 s each on 8 vCPUs (AMD EPYC, Intel Xeon).", "DD-RSH-CAM band edges of the host in our DFT code (16 atoms): 48 s on 16 vCPUs (AMD EPYC).", "DD-RSH-CAM relaxation of the host's own cell in our DFT code (16 atoms): 224 s on 8 vCPUs (Intel Xeon).", "DD-RSH-CAM band edges of the host in our DFT code (16 atoms): 260 s on 8 vCPUs (Intel Xeon).", "HSE06 single point of a reference in our DFT code, 2 runs (2 to 3 atoms): 16 to 17 s each on 8 vCPUs (AMD EPYC).", "r²SCAN single point, with a search for lower states, in our DFT code, 5 runs (64 atoms): 57 to 167 s each on 8 vCPUs (AMD EPYC, Intel Xeon).", "r²SCAN single point of a reference in our DFT code, 2 runs (2 to 3 atoms): 3 to 16 s each on 8 vCPUs (AMD EPYC, Intel Xeon).", "G₀W₀ of the host in our DFT code (16 atoms): 23 s on 16 vCPUs (AMD EPYC).", "G₀W₀ of a doped supercell in our DFT code (64 atoms): 77 s on 16 vCPUs (AMD EPYC)."]}